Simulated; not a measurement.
{"formula": "Pt12AgGa3", "space_group": "P4/mmm", "property": "plasma frequency and Fermi velocity", "method": {"name": "r²SCAN", "program": "The DFT code and BoltzTraP2 26.3.1", "known_error": "In our tests on 28 metals, its plasma frequencies missed the measured ones by 13% in the median and were mostly too high, most of all in the magnets Fe and FeSn, at 1.7 and 2.6 times the measured."}, "notes": ["BoltzTraP2 interpolated the bands from 1377 irreducible k-points. The sums over the Fermi surface are at 300 K, without spin–orbit coupling. The plasma frequency is Drude's, unscreened. All electrons are taken to have one mean free path λ, which isn't calculated. Correlations that make electrons heavier are left out."], "values": {"plasma_frequency_eV": 4.16, "rms_fermi_velocity_1e5_m_per_s": 3.21, "resistivity_times_mean_free_path_1e-16_ohm_m2": 10.3, "lowest_plasma_frequency_eV": 3.36, "highest_plasma_frequency_eV": 4.5, "resistivity_times_mean_free_path_along_best_axis_1e-16_ohm_m2": 8.86, "resistivity_times_mean_free_path_along_worst_axis_1e-16_ohm_m2": 15.0}, "structure": {"cell": {"a": 3.928, "c": 15.678}, "sites": [["Pt", "1a", 0, 0, 0], ["Pt", "1b", 0, 0, 0.5], ["Pt", "2g", 0, 0, 0.2533], ["Pt", "4i", 0, 0.5, 0.1304], ["Pt", "4i", 0, 0.5, 0.3759], ["Ag", "1c", 0.5, 0.5, 0], ["Ga", "1d", 0.5, 0.5, 0.5], ["Ga", "2h", 0.5, 0.5, 0.2505]], "relaxed_in": "r²SCAN", "starting_structure": "a calculated one from the Alexandria database"}, "ground_state": {"method": "r²SCAN", "program": "dft", "energy_above_hull_meV_per_atom": 43, "magnetic_order": "none"}, "notes_on_the_results": {"notes": ["The plasma frequency is 4.50 eV in the ab plane and 3.36 along c, with a root mean square of 4.16. On their own k-mesh, these sums have 0.97 states per eV and atom at the Fermi level.", "The resistivity times λ is 8.86 × 10⁻¹⁶ Ω m² in the ab plane and 15.0 along c, with a harmonic mean of 10.3."]}, "run_times": {"this_property": ["r²SCAN single point with band energies, 10 runs (16 atoms, 196 k-points): from 14 s (bands at 44 k-points) to 72 s (bands at 688 k-points) on 16 vCPUs (Intel Xeon), summing to 7.2 min.", "BoltzTraP2, band interpolation and Boltzmann transport, 5 runs (16 atoms): from 3 s (14 bands, 44 irreducible k-points) to 19 s (14 bands, 1,377 irreducible k-points) on 4 vCPUs (AMD EPYC), summing to 33 s.", "Together these used 1.9 vCPU-hours."]}}